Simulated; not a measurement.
{"series": "A surface atom takes its neighbour's end group and leaves with two (the earlier steps: 1 × Cl₂; the group that moves: Cl)", "what_changes": "the surface and its site", "about": "These values are gathered from the members' own records, and the series may have further members that aren't given here. A pair of members is compared in the methods that have both. The methods disagree on it if two put it in opposite orders, each by more than any stated margin, and it's otherwise too close to tell if one is within that margin. Signs are counted likewise. A percentage is null where the mean size is within the margin. Agreement between methods doesn't show that they're right.", "quantities": [{"quantity": "the largest rise on the whole way from the reactants to the products, any desorption included, in eV", "methods_and_checks": ["Plane-wave PAW DFT on slabs in VASP 6.6.1, with no zero-point terms. A learned potential proposed the structures, r²SCAN+rVV10 converged them, and any other method is a single point on those. Against seven measured activation energies of eliminations from silanes, halodisilanes and germanes in the gas, r²SCAN+rVV10 with zero-point terms was off by 0.18 eV on average (8%), and missed our mark on the changes between like reactions (0.28 eV off, or about 100% of their mean size). On those molecules ωB97M-V (7%) and CCSD(T) (5%) met our marks. Taking SiF₂, SiCl₂, GeCl₂ or GeBr₂ out of a whole dimer on a perfect (100) terrace needed about twice the energy that their measured desorption temperatures imply (2.1 eV or 93% more, for an assumed prefactor of 10¹⁴ per second), which missed our mark, so a real face probably loses them by another route. These checks, and any counts of repeated searches, are from calculations in our DFT code, another code. The quickest 26 of 28 steps that were searched afresh in both codes had the same sort of outcome, though in one a search found only a part of the path. Their r²SCAN+rVV10 barriers and other energies differed by a mean 0.018 eV (under 2%), and by at most 0.05 eV but for two reaction energies (0.13 and 0.28 eV), whose searches probably found different products. The other 2 weren't compared. RPBE has no dispersion term, so can put a state that dispersion binds, as it does a large adsorbed molecule, far too high. The methods' agreement is therefore also counted without it."], "members": [{"member": "bare Si₀.₅Ge₀.₅(100), with buckled dimers (p(2×2)); Ge", "note": "Its own record lists a doubt.", "r²SCAN+rVV10": 4.72, "HSE06-D3(BJ)": 5.08, "rev-vdW-DF2": 3.99, "RPBE": 3.28}, {"member": "bare Si₀.₅Ge₀.₅(100), with buckled dimers (p(2×2)); Si", "note": "Its own record lists a doubt.", "r²SCAN+rVV10": 4.42, "HSE06-D3(BJ)": 4.62, "rev-vdW-DF2": 3.68, "RPBE": 2.99}], "agreement": {"margin": 0.03, "all methods but RPBE": {"on_each_member's_sign": {"agree": 2, "disagree": 0}, "on_each_pair's_order": {"agree": 1, "disagree": 0}}, "all methods": {"on_each_member's_sign": {"agree": 2, "disagree": 0}, "on_each_pair's_order": {"agree": 1, "disagree": 0}}, "HSE06-D3(BJ) against r²SCAN+rVV10": {"on_each_member's_sign": {"agree": 2, "disagree": 0}, "on_each_pair's_order": {"agree": 1, "disagree": 0}, "mean_difference": 0.28, "mean_absolute_difference_as_percent_of_the_mean_size": 6.1, "mean_absolute_difference_in_changes_between_members_as_percent_of_their_mean_size": 53.3}, "rev-vdW-DF2 against r²SCAN+rVV10": {"on_each_member's_sign": {"agree": 2, "disagree": 0}, "on_each_pair's_order": {"agree": 1, "disagree": 0}, "mean_difference": -0.735, "mean_absolute_difference_as_percent_of_the_mean_size": 16.1, "mean_absolute_difference_in_changes_between_members_as_percent_of_their_mean_size": 3.3}, "RPBE against r²SCAN+rVV10": {"on_each_member's_sign": {"agree": 2, "disagree": 0}, "on_each_pair's_order": {"agree": 1, "disagree": 0}, "mean_difference": -1.43, "mean_absolute_difference_as_percent_of_the_mean_size": 31.4, "mean_absolute_difference_in_changes_between_members_as_percent_of_their_mean_size": 3.3}}}, {"quantity": "the reaction energy, in eV", "methods_and_checks": ["Plane-wave PAW DFT on slabs in VASP 6.6.1, with no zero-point terms. A learned potential proposed the structures, r²SCAN+rVV10 converged them, and any other method is a single point on those. Against seven measured activation energies of eliminations from silanes, halodisilanes and germanes in the gas, r²SCAN+rVV10 with zero-point terms was off by 0.18 eV on average (8%), and missed our mark on the changes between like reactions (0.28 eV off, or about 100% of their mean size). On those molecules ωB97M-V (7%) and CCSD(T) (5%) met our marks. Taking SiF₂, SiCl₂, GeCl₂ or GeBr₂ out of a whole dimer on a perfect (100) terrace needed about twice the energy that their measured desorption temperatures imply (2.1 eV or 93% more, for an assumed prefactor of 10¹⁴ per second), which missed our mark, so a real face probably loses them by another route. These checks, and any counts of repeated searches, are from calculations in our DFT code, another code. The quickest 26 of 28 steps that were searched afresh in both codes had the same sort of outcome, though in one a search found only a part of the path. Their r²SCAN+rVV10 barriers and other energies differed by a mean 0.018 eV (under 2%), and by at most 0.05 eV but for two reaction energies (0.13 and 0.28 eV), whose searches probably found different products. The other 2 weren't compared. RPBE has no dispersion term, so can put a state that dispersion binds, as it does a large adsorbed molecule, far too high. The methods' agreement is therefore also counted without it."], "members": [{"member": "bare Si₀.₅Ge₀.₅(100), with buckled dimers (p(2×2)); Ge", "note": "Its own record lists a doubt. It's to the lowest product found. The path's own is +4.72 eV in r²SCAN+rVV10. The lowest product also has Ge36–Si49 formed, which its energy includes.", "r²SCAN+rVV10": 4.62, "HSE06-D3(BJ)": 4.97, "rev-vdW-DF2": 3.83, "RPBE": 3.12}, {"member": "bare Si₀.₅Ge₀.₅(100), with buckled dimers (p(2×2)); Si", "note": "Its own record lists a doubt.", "r²SCAN+rVV10": 4.42, "HSE06-D3(BJ)": 4.62, "rev-vdW-DF2": 3.68, "RPBE": 2.99}], "agreement": {"margin": 0.03, "all methods but RPBE": {"on_each_member's_sign": {"agree": 2, "disagree": 0}, "on_each_pair's_order": {"agree": 1, "disagree": 0}}, "all methods": {"on_each_member's_sign": {"agree": 2, "disagree": 0}, "on_each_pair's_order": {"agree": 1, "disagree": 0}}, "HSE06-D3(BJ) against r²SCAN+rVV10": {"on_each_member's_sign": {"agree": 2, "disagree": 0}, "on_each_pair's_order": {"agree": 1, "disagree": 0}, "mean_difference": 0.275, "mean_absolute_difference_as_percent_of_the_mean_size": 6.1, "mean_absolute_difference_in_changes_between_members_as_percent_of_their_mean_size": 75.0}, "rev-vdW-DF2 against r²SCAN+rVV10": {"on_each_member's_sign": {"agree": 2, "disagree": 0}, "on_each_pair's_order": {"agree": 1, "disagree": 0}, "mean_difference": -0.765, "mean_absolute_difference_as_percent_of_the_mean_size": 16.9, "mean_absolute_difference_in_changes_between_members_as_percent_of_their_mean_size": 25.0}, "RPBE against r²SCAN+rVV10": {"on_each_member's_sign": {"agree": 2, "disagree": 0}, "on_each_pair's_order": {"agree": 1, "disagree": 0}, "mean_difference": -1.46, "mean_absolute_difference_as_percent_of_the_mean_size": 32.4, "mean_absolute_difference_in_changes_between_members_as_percent_of_their_mean_size": 35.0}}}]}